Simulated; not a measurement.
{"formula": "CoNi12Ge3", "space_group": "P4/mmm", "property": "magnetic ground state among collinear orders", "method": {"name": "r²SCAN", "program": "dft", "known_error": "On metals of V to Ni other than oxides and halides in our tests, it told rightly whether a magnet has a net moment or is an antiferromagnet in 82 of 96, made strong magnets' net moments 14% too large on average, and gave moments to 13 of 22 that have no magnetic order. Its competing phases and elements may have used any of our builds. Put on one zero, their energies agreed within 0.13 meV per atom in nine of ten, but about one magnetic run in fifty ended in another state."}, "notes": ["The moments are spins alone, and a site's is that within a sphere whose radius is about 0.4 of its atom's shortest bond.", "A label such as Ni1 counts that element's sites, in the structure's order.", "Moments that are too large can reverse the polarisation's sign, as they do in iron.", "r²SCAN puts the magnetic metals Cr, Fe and Co too low in energy beside many of their compounds, so one that has been made can seem unstable, most of all where that element is among its competing phases.", "In our tests r²SCAN made most magnetic metals' net moments too large, a few by over half. A weak moment can be several times too large, and even a large one may not be real."], "caution": "Some of these results are doubtful; see the notes after them.", "values": {"magnetic_order": "ferromagnetic", "kind_of_order_is_decided_in_this_method": false, "net_moment_μB_per_formula_unit": 5.51, "magnetisation_T": 0.37, "site_moments_μB": {"Co": 2.14, "Ni1": 0.83, "Ni2": 0.08, "Ni3": 0.23, "Ni4": 0.58, "Ni5": 0.04}, "spin_polarisation_at_fermi_level_percent": -62, "list_of_orders": [{"order": "parallel spins", "energy_meV_per_magnetic_atom": 0}, {"order": "spins opposed in none of the Co–Ni1 pairs at 2.49 Å, none of the Co–Co pairs at 3.52 Å and all at 14.10 Å", "energy_meV_per_magnetic_atom": 1.2}, {"order": "spins opposed in half of the Co–Ni1 pairs at 2.49 Å, all of the Co–Co pairs at 3.52 Å and none at 14.10 Å (0.5 μB on Ni)", "energy_meV_per_magnetic_atom": 57}]}, "structure": {"cell": {"a": 3.523, "c": 14.105}, "sites": [["Co", "1a", 0, 0, 0], ["Ni", "1c", 0.5, 0.5, 0], ["Ni", "1d", 0.5, 0.5, 0.5], ["Ni", "2h", 0.5, 0.5, 0.2492], ["Ni", "4i", 0, 0.5, 0.1224], ["Ni", "4i", 0, 0.5, 0.3743], ["Ge", "1b", 0, 0, 0.5], ["Ge", "2g", 0, 0, 0.2489]], "relaxed_in": "r²SCAN", "starting_structure": "a calculated one from the Alexandria database"}, "ground_state": {"method": "r²SCAN", "program": "dft", "energy_above_hull_meV_per_atom": 16}, "notes_on_the_results": {"notes": ["By their coarse meshes of k-points, the list's energies can be several meV off.", "The polarisation is averaged over about 0.1 eV, and is negative since it favours the minority spin.", "The magnetic order is undecided, since the lowest states are too close to rank with confidence. One of them has opposed spins and no net moment, and the values are for another.", "This is the lowest state found from 14 collinear starts. The list's distances and energies, per magnetic atom, are from rougher runs with fewer k-points, on the structure relaxed from parallel spins. With the full k-points, and relaxed only where that promised a gain, the best other state lies 1.2 meV per magnetic atom higher. The list leaves out further states, from +57 up. The atoms that count as magnetic here are all of the Co and 5/12 of the Ni."]}}